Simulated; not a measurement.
{"series": "Loss of Cl from MFCl2 as a radical, in the gas", "what_changes": "the central atom, M", "about": "These values are gathered from the members' own records, and the series may have further members that aren't given here. A pair of members is compared in the methods that have both. The methods disagree on it if two put it in opposite orders, each by more than any stated margin, and it's otherwise too close to tell if one is within that margin. Signs are counted likewise. A percentage is null where the mean size is within the margin. Agreement between methods doesn't show that they're right.", "quantities": [{"quantity": "the reaction's enthalpy at 298 K, in kJ/mol", "methods_and_checks": ["Single points, in Gaussian bases, on PBE0-D3(BJ) structures, with shared vibrational and spin–orbit terms. CCSD(T) is in a triple-zeta basis, with MP2's correction to quadruple zeta. A member may never have been made. The check that follows covers only the members that are marked as within it. On 36 measured main-group bond enthalpies (nearly all to H, halogens or alkyls, and none of them to Ga or In), ωB97M-V is off by a mean of 10 kJ/mol (3.1%), and passes the marks that were set beforehand."], "members": [{"member": "BFCl2", "ωB97M-V": 511.9, "PBE0-D3(BJ)": 497.1, "r²SCAN-D4": 491.7, "ωB97M(2)": 505.3, "CCSD(T)": 497.5}, {"member": "AlFCl2", "ωB97M-V": 490.0, "PBE0-D3(BJ)": 470.5, "r²SCAN-D4": 475.8, "ωB97M(2)": 479.2, "CCSD(T)": 481.4}, {"member": "GaFCl2", "ωB97M-V": 399.9, "PBE0-D3(BJ)": 395.4, "r²SCAN-D4": 396.7, "ωB97M(2)": 402.0, "CCSD(T)": 403.7}, {"member": "InFCl2", "ωB97M-V": 358.9, "PBE0-D3(BJ)": 349.4, "r²SCAN-D4": 350.0, "ωB97M(2)": 356.1, "CCSD(T)": 351.4}, {"member": "NFCl2", "ωB97M-V": 151.1, "PBE0-D3(BJ)": 141.5, "r²SCAN-D4": 140.0, "ωB97M(2)": 148.8, "CCSD(T)": 147.2}], "agreement": {"margin": 4.0, "all methods": {"on_each_member's_sign": {"agree": 5, "disagree": 0}, "on_each_pair's_order": {"agree": 10, "disagree": 0}}, "PBE0-D3(BJ) against ωB97M-V": {"on_each_member's_sign": {"agree": 5, "disagree": 0}, "on_each_pair's_order": {"agree": 10, "disagree": 0}, "mean_difference": -11.6, "mean_absolute_difference_as_percent_of_the_mean_size": 3.0, "mean_absolute_difference_in_changes_between_members_as_percent_of_their_mean_size": 4.1}, "r²SCAN-D4 against ωB97M-V": {"on_each_member's_sign": {"agree": 5, "disagree": 0}, "on_each_pair's_order": {"agree": 10, "disagree": 0}, "mean_difference": -11.5, "mean_absolute_difference_as_percent_of_the_mean_size": 3.0, "mean_absolute_difference_in_changes_between_members_as_percent_of_their_mean_size": 4.6}, "ωB97M(2) against ωB97M-V": {"on_each_member's_sign": {"agree": 5, "disagree": 0}, "on_each_pair's_order": {"agree": 10, "disagree": 0}, "mean_difference": -4.08, "mean_absolute_difference_as_percent_of_the_mean_size": 1.3, "mean_absolute_difference_in_changes_between_members_as_percent_of_their_mean_size": 3.5}, "CCSD(T) against ωB97M-V": {"on_each_member's_sign": {"agree": 5, "disagree": 0}, "on_each_pair's_order": {"agree": 10, "disagree": 0}, "mean_difference": -6.12, "mean_absolute_difference_as_percent_of_the_mean_size": 2.0, "mean_absolute_difference_in_changes_between_members_as_percent_of_their_mean_size": 4.8}}}, {"quantity": "the length of the bond that breaks, in Å", "methods_and_checks": ["Relaxed in PBE0-D3(BJ), in the DFT code. On 33 measured gas-phase bond lengths, PBE0-D3(BJ) is off by a mean of 0.009 Å (0.5%), and passes the marks that were set beforehand."], "members": [{"member": "BFCl2", "PBE0-D3(BJ)": 1.739}, {"member": "AlFCl2", "PBE0-D3(BJ)": 2.064}, {"member": "GaFCl2", "PBE0-D3(BJ)": 2.094}, {"member": "InFCl2", "PBE0-D3(BJ)": 2.287}, {"member": "NFCl2", "PBE0-D3(BJ)": 1.744}]}]}